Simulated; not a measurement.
{"material": "amorphous Zn₈₀Al₂₀ oxide", "nominal_atomic_percent": {"Al": 9.52, "O": 52.38, "Zn": 38.1}, "how_its_cells_were_made": "The learned potential PET-MAD-S 1.6 cooled 6 melts of about 104 atoms (starting temperature 2800 to 3100 K) at 63 to 69 K/ps, with its pressure corrected to DFT's, to 45% of their starting temperature, and then to 300 K in a few ps. VASP, in r²SCAN+rVV10 without spin, then relaxed each glass's atoms and volume at 0 K. Springs kept the hot anions from pairing. So fast a quench leaves more disorder than a real glass has, and the composition may really crystallise or unmix.", "cell": "Number 4 of 6. One cell's values scatter about the glass's.", "atoms_in_the_cell": {"Al": 10, "O": 55, "Zn": 40}, "structure": {"method": "A learned potential's quench, last relaxed in r²SCAN+rVV10 by our DFT code.", "cubic_cell_side_angstrom": 10.743, "positions_angstrom": {"Al": [[8.39, 0.62, 4.56], [3.07, 9.77, 1.91], [7.89, 6.59, 7.11], [1.19, 8.27, 10.41], [2.85, 2.33, 9.79], [1.44, 5.24, 5.63], [0.78, 0.37, 8.33], [7.46, 7.92, 3.25], [2.09, 5.68, 2.68], [9.66, 8.45, 5.29]], "O": [[0.65, 5.66, 1.74], [1.96, 0.35, 2.42], [1.14, 1.77, 4.8], [6.47, 7.66, 6.99], [4.53, 9.64, 8.26], [1.33, 9.35, 8.89], [5.97, 4.31, 0.18], [7.95, 8.9, 1.89], [9.76, 10.58, 8.28], [2.69, 3.37, 0.41], [3.42, 8.65, 3.21], [2.76, 3.39, 8.41], [2.41, 4.01, 3.08], [0.01, 2.68, 1.73], [4.57, 0.04, 1.94], [7.78, 8.85, 9.42], [5.63, 7.35, 10.38], [7.84, 5.28, 5.91], [8.95, 7.31, 4.07], [8.59, 9.84, 5.41], [9.58, 0.5, 3.27], [6.85, 0.82, 9.88], [6.57, 0.35, 6.92], [1.81, 6.33, 4.29], [8.14, 2.78, 8.47], [9.31, 7.61, 6.82], [10.71, 4.37, 5.0], [4.63, 5.73, 8.06], [2.24, 6.88, 9.74], [1.5, 1.15, 9.84], [1.29, 6.04, 7.16], [8.52, 6.19, 0.74], [6.76, 0.93, 4.0], [2.87, 9.05, 0.33], [3.19, 8.19, 6.31], [5.63, 3.28, 6.22], [7.76, 4.26, 3.32], [4.23, 1.24, 9.88], [0.07, 4.5, 9.68], [7.82, 5.75, 8.63], [2.69, 3.98, 5.86], [10.37, 7.53, 9.86], [4.73, 5.87, 4.79], [3.61, 6.06, 1.8], [0.48, 9.11, 4.87], [6.25, 8.69, 4.29], [4.11, 0.47, 4.89], [8.58, 1.97, 5.72], [0.49, 8.62, 1.35], [2.28, 0.48, 7.32], [7.25, 2.14, 1.31], [6.47, 6.57, 2.73], [0.24, 2.05, 7.56], [9.76, 0.38, 0.5], [4.76, 2.98, 2.98]], "Zn": [[8.49, 10.56, 10.0], [7.44, 7.82, 0.32], [4.21, 4.11, 1.34], [0.84, 1.05, 0.92], [6.49, 5.27, 4.45], [10.14, 7.02, 1.36], [9.16, 5.31, 4.34], [4.65, 6.89, 6.5], [10.37, 2.58, 5.78], [3.56, 10.09, 6.47], [6.79, 9.33, 6.08], [1.83, 5.13, 8.82], [4.2, 4.08, 7.27], [5.52, 0.57, 8.52], [9.4, 5.86, 9.72], [0.78, 3.1, 3.43], [8.4, 0.93, 7.46], [6.67, 2.64, 3.08], [2.16, 8.2, 4.64], [10.01, 3.13, 8.74], [9.05, 1.77, 1.73], [0.69, 0.08, 4.04], [7.46, 3.58, 6.8], [3.91, 4.12, 4.36], [2.0, 7.74, 7.81], [2.13, 2.25, 6.61], [5.36, 10.21, 3.63], [0.87, 4.08, 0.67], [3.45, 1.51, 3.22], [4.65, 7.14, 3.22], [5.71, 0.84, 0.68], [7.07, 2.82, 10.16], [5.98, 5.62, 9.42], [5.95, 8.46, 8.79], [7.18, 5.09, 1.57], [5.61, 1.5, 5.6], [3.8, 7.13, 0.13], [9.57, 8.61, 8.49], [9.7, 9.71, 1.86], [3.14, 10.22, 9.49]]}}, "density": {"method": "The volume that VASP's r²SCAN+rVV10 gave after the learned potential's quench.", "known_error": "It was 4% from the measured density (root mean square) in 45 oxide glasses and dense films.", "g_per_cm3": 5.04}, "thermal_conductivity": {"method": "Calculated by the harmonic theory of Allen and Feldman, in r²SCAN+rVV10 without spin, by our plane-wave PAW DFT code. That relaxed the cell's atoms again at its volume, to 0.003 eV/Å, and found its force constants by perturbation theory, at 500 eV and Γ. They were interpolated to 4×4×4 wavevectors, with the long-ranged forces of the Born charges. A mode's diffusivity sums its couplings to the others by the heat flux, and we gave that sum's delta function a Gaussian's standard deviation of 1 meV, which is four spacings of the lower half of the modes. The modes have Bose–Einstein statistics, and the structure is frozen at every temperature. Anharmonicity, the long free paths of sound waves, any electrons' heat and a film's interfaces are left out.", "known_error": "It usually reads low, and it failed its check on films. For about 55 bulk oxide glasses at room temperature, it gave a median 0.8 of the measured value, and 0.65 to 1.1 for eight in ten. About a quarter of those were measured as diffusivities, which we multiplied by our own heat capacities. For 19 oxide and nitride films the median was 0.8 too, but that range was 0.5 to 1.6, and it predicted the changes between one laboratory's films no better than assuming none. In–Zn and In–Ga–Zn oxides read 0.45 to 0.75, and no oxide of Hf or Zr could be checked. Other temperatures are nearly unchecked, and the cold values can be much lower still, as Si₃N₄'s was at 100 K.", "at_300_k_w_per_m_k": 0.743, "along_x_y_and_z_at_300_k_w_per_m_k": [0.738, 0.749, 0.743], "by_temperature_w_per_m_k": {"100 K": 0.441, "150 K": 0.564, "200 K": 0.647, "250 K": 0.704, "300 K": 0.743, "400 K": 0.792, "500 K": 0.818, "600 K": 0.834}}, "dielectric_response": {"method": "Perturbation theory in r²SCAN+rVV10 by our DFT code, on a shifted 2×2×2 mesh, with the ions' part from the harmonic modes at Γ. One soft mode can dominate that part in a cell.", "known_error": "These weren't themselves checked against measurements. In 356 oxide cells both constants were a median 2% above those of a method in VASP, whose static constant erred by about 25% against measured oxides. That one was 1.6 to 1.8 times too high for five of nine films with much La or Zr, and only 0.4 to 0.6 of the four highest measured constants, those of Nb₂O₅, SrTa₂O₆, LaLuO₃ and a bismuth borate.", "electronic_dielectric_constant": 3.81, "static_dielectric_constant": 11.1, "mean_born_charges_e": {"Al": 2.7, "O": -1.99, "Zn": 2.06}}, "run_times": ["r²SCAN+rVV10 relaxation, perturbation theory with a field and Allen–Feldman sums in our DFT code (105 atoms): 565 s on 16 vCPUs (AMD EPYC)."]}